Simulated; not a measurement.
{"material": "amorphous Al₀.₉Mg₀.₁O₁.₄₅ on 4H-SiC", "family": "amorphous insulators on GaN and silicon carbide", "design": {"channel": "4H-SiC", "host": "Al", "guest": "Mg", "share": 0.1, "nitrogen": 0}, "what": "one periodic stack of amorphous Al₀.₉Mg₀.₁O₁.₄₅ and 4H-SiC(0001), with two interfaces", "formula": "Al44Mg5C120H24O83Si120", "method": "Quenched from the melt with the learned potential PET-MAD, and partly relaxed in r²SCAN with the channel's inner planes held. The barriers use this stack's line-up, HSE06 edges for the channel, and dielectric-dependent PBE0 edges for the vibrating glass. The channel is two mirrored halves, whose backs are capped with hydrogen and face each other across a gap.", "check_against_measurements": {"summary": "Barriers for holes were compared with 18 photoemission values from three groups, mostly of simple oxides on GaN. A change of insulator within one group's values was 0.63 eV off, against 1.03 eV for predicting no change, but among the metal oxides alone it was hardly better than predicting no change. Barriers for electrons failed the same check (1.6 eV off, no better than no change), and oxynitrides, the interface's own dipole and the other properties are unchecked.", "properties": {"barrier for holes": {"bar": "missed, with an error in a change of 0.63 eV, where 0.5 was allowed and predicting no change gives 1.03", "least_change_taken_as_resolved": "0.65 eV"}}, "failed": {"barrier for electrons": "an error in a change of 1.63 eV, against a bar of 0.50 and 1.60 for predicting no change"}}, "known_limit": "Against 12 measured cases on GaN and SiC, ten of this method's conduction edges were within about 0.8 eV, as often high as low. MgO's was about 3 eV too low, and that of an oxide of Al and Ti 1.5 eV too high. So a change in the barrier for electrons between insulators was no better than predicting none.", "caveats": ["By our own rule, a cell is partly crystallised if its cations' strongest Bragg peak is over half a perfect crystal's. Glassy ones have 0.15 to 0.4 of it, and some lie between.", "The hybrid's gaps of these glasses can miss those of real films by about 2 eV either way. Silica's is 9.9 eV against a measured 8.9 (Afanas'ev and Stesmans, 2000), and MgO's barriers on GaN are 2.3 eV for holes and 0.1 for electrons, against a measured 1.2 and 2.8 (Supardan and colleagues, 2019)."], "against_photoemission": "This very pair wasn't compared. In the check's Al₂O₃ on 4H-SiC, the insulator's conduction edge over the channel's valence edge is 0.82 eV below one group's measured value, and the barrier for holes is 0.71 eV above one group's measured value. This design may miss by another amount.", "quench_ps": 13.8, "partly_crystallised": false, "strongest_bragg_peak_of_the_cations": 0.304, "barriers_ev": {"electrons": 0.134, "holes": 3.813}, "r2scan_gap_at_one_k_point_ev": 2.02, "largest_force_left_ev_angstrom": 0.068, "structure_from_learned_potential": {"lattice_angstrom": [[9.228, 5.328, 0.0], [-9.228, 5.328, 0.0], [0.0, 0.0, 44.967]], "sites_fractional": [["Si", 0.9983, 0.5094, 0.6112], ["Si", 0.1701, 0.8379, 0.6087], ["Si", 0.0015, 0.0026, 0.6095], ["Si", 0.1657, 0.3354, 0.6089], ["Si", 0.3327, 0.6688, 0.6101], ["Si", 0.3327, 0.1675, 0.6083], ["Si", 0.4975, 0.5052, 0.6084], ["Si", 0.6696, 0.8392, 0.6112], ["Si", 0.5041, 0.0056, 0.6097], ["Si", 0.661, 0.3363, 0.6084], ["Si", 0.8271, 0.6643, 0.6101], ["Si", 0.8357, 0.1707, 0.6095], ["C", 0.1679, 0.67, 0.5958], ["C", 0.3372, 0.0031, 0.5948], ["C", 0.1663, 0.1683, 0.595], ["C", 0.3316, 0.503, 0.5956], ["C", 0.5005, 0.8365, 0.5967], ["C", 0.4964, 0.3373, 0.5947], ["C", 0.6653, 0.6705, 0.5957], ["C", 0.8357, 0.0038, 0.5958], ["C", 0.6681, 0.1711, 0.596], ["C", 0.83, 0.5009, 0.5954], ["C", 0.9981, 0.833, 0.5968], ["C", 0.0001, 0.3398, 0.5966], ["Si", 0.167, 0.667, 0.5537], ["Si", 0.3343, 0.0002, 0.5531], ["Si", 0.1663, 0.1668, 0.5532], ["Si", 0.333, 0.5006, 0.5533], ["Si", 0.4999, 0.8339, 0.554], ["Si", 0.4993, 0.3342, 0.553], ["Si", 0.6666, 0.6675, 0.5536], ["Si", 0.8338, 0.0005, 0.5537], ["Si", 0.6669, 0.1673, 0.5535], ["Si", 0.8329, 0.5, 0.5535], ["Si", 0.9992, 0.833, 0.5539], ["Si", 0.9997, 0.3346, 0.554], ["C", 0.1667, 0.5, 0.5396], ["C", 0.3333, 0.8333, 0.5396], ["C", 0.1667, 1.0, 0.5396], ["C", 0.3333, 0.3333, 0.5396], ["C", 0.5, 0.6667, 0.5396], ["C", 0.5, 0.1667, 0.5396], ["C", 0.6667, 0.5, 0.5396], ["C", 0.8333, 0.8333, 0.5396], ["C", 0.6667, 1.0, 0.5396], ["C", 0.8333, 0.3333, 0.5396], ["C", 0.0, 0.6667, 0.5396], ["C", 0.0, 0.1667, 0.5396], ["Si", 0.1667, 0.5, 0.4974], ["Si", 0.3333, 0.8333, 0.4974], ["Si", 0.1667, 1.0, 0.4974], ["Si", 0.3333, 0.3333, 0.4974], ["Si", 0.5, 0.6667, 0.4974], ["Si", 0.5, 0.1667, 0.4974], ["Si", 0.6667, 0.5, 0.4974], ["Si", 0.8333, 0.8333, 0.4974], ["Si", 0.6667, 1.0, 0.4974], ["Si", 0.8333, 0.3333, 0.4974], ["Si", 0.0, 0.6667, 0.4974], ["Si", 0.0, 0.1667, 0.4974], ["C", 0.1667, 0.6667, 0.4834], ["C", 0.3333, 0.0, 0.4834], ["C", 0.1667, 0.1667, 0.4834], ["C", 0.3333, 0.5, 0.4834], ["C", 0.5, 0.8333, 0.4834], ["C", 0.5, 0.3333, 0.4834], ["C", 0.6667, 0.6667, 0.4834], ["C", 0.8333, 0.0, 0.4834], ["C", 0.6667, 0.1667, 0.4834], ["C", 0.8333, 0.5, 0.4834], ["C", 0.0, 0.8333, 0.4834], ["C", 0.0, 0.3333, 0.4834], ["Si", 0.1667, 0.6667, 0.4414], ["Si", 0.3333, 0.0, 0.4414], ["Si", 0.1667, 0.1667, 0.4414], ["Si", 0.3333, 0.5, 0.4414], ["Si", 0.5, 0.8333, 0.4414], ["Si", 0.5, 0.3333, 0.4414], ["Si", 0.6667, 0.6667, 0.4414], ["Si", 0.8333, 0.0, 0.4414], ["Si", 0.6667, 0.1667, 0.4414], ["Si", 0.8333, 0.5, 0.4414], ["Si", 0.0, 0.8333, 0.4414], ["Si", 0.0, 0.3333, 0.4414], ["C", 1.0, 0.5, 0.4276], ["C", 0.1667, 0.8333, 0.4276], ["C", 0.0, 0.0, 0.4276], ["C", 0.1667, 0.3333, 0.4276], ["C", 0.3333, 0.6667, 0.4276], ["C", 0.3333, 0.1667, 0.4276], ["C", 0.5, 0.5, 0.4276], ["C", 0.6667, 0.8333, 0.4276], ["C", 0.5, 1.0, 0.4276], ["C", 0.6667, 0.3333, 0.4276], ["C", 0.8333, 0.6667, 0.4276], ["C", 0.8333, 0.1667, 0.4276], ["Si", 1.0, 0.5, 0.3855], ["Si", 0.1667, 0.8333, 0.3855], ["Si", 0.0, 0.0, 0.3855], ["Si", 0.1667, 0.3333, 0.3855], ["Si", 0.3333, 0.6667, 0.3855], ["Si", 0.3333, 0.1667, 0.3855], ["Si", 0.5, 0.5, 0.3855], ["Si", 0.6667, 0.8333, 0.3855], ["Si", 0.5, 1.0, 0.3855], ["Si", 0.6667, 0.3333, 0.3855], ["Si", 0.8333, 0.6667, 0.3855], ["Si", 0.8333, 0.1667, 0.3855], ["C", 0.1667, 0.6667, 0.3714], ["C", 0.3333, 0.0, 0.3714], ["C", 0.1667, 0.1667, 0.3714], ["C", 0.3333, 0.5, 0.3714], ["C", 0.5, 0.8333, 0.3714], ["C", 0.5, 0.3333, 0.3714], ["C", 0.6667, 0.6667, 0.3714], ["C", 0.8333, 0.0, 0.3714], ["C", 0.6667, 0.1667, 0.3714], ["C", 0.8333, 0.5, 0.3714], ["C", 0.0, 0.8333, 0.3714], ["C", 0.0, 0.3333, 0.3714], ["H", 0.1667, 0.6667, 0.3476], ["H", 0.3333, 0.0, 0.3476], ["H", 0.1667, 0.1667, 0.3476], ["H", 0.3333, 0.5, 0.3476], ["H", 0.5, 0.8333, 0.3476], ["H", 0.5, 0.3333, 0.3476], ["H", 0.6667, 0.6667, 0.3476], ["H", 0.8333, 0.0, 0.3476], ["H", 0.6667, 0.1667, 0.3476], ["H", 0.8333, 0.5, 0.3476], ["H", 0.0, 0.8333, 0.3476], ["H", 0.0, 0.3333, 0.3476], ["Si", 0.0001, 0.5021, 0.9977], ["Si", 0.1706, 0.8448, 0.9989], ["Si", 0.0003, 0.0045, 0.9989], ["Si", 0.1726, 0.3414, 0.9992], ["Si", 0.3391, 0.6703, 0.9997], ["Si", 0.3397, 0.1711, 0.0009], ["Si", 0.5061, 0.5035, 0.9997], ["Si", 0.6705, 0.8376, 0.0003], ["Si", 0.5008, 0.9991, 0.9995], ["Si", 0.6678, 0.3374, 0.0007], ["Si", 0.838, 0.6724, 0.0003], ["Si", 0.8359, 0.1736, 0.9981], ["C", 0.1685, 0.6721, 0.0112], ["C", 0.337, 0.0037, 0.0143], ["C", 0.1699, 0.1704, 0.0125], ["C", 0.339, 0.5047, 0.014], ["C", 0.5032, 0.8363, 0.0142], ["C", 0.5029, 0.3368, 0.0147], ["C", 0.6704, 0.6706, 0.0139], ["C", 0.8364, 0.0067, 0.0131], ["C", 0.6672, 0.1687, 0.0131], ["C", 0.8356, 0.5033, 0.0137], ["C", 0.0034, 0.8395, 0.0138], ["C", 0.0032, 0.338, 0.0131], ["Si", 0.1665, 0.6674, 0.0549], ["Si", 0.3339, 0.0003, 0.0561], ["Si", 0.1669, 0.1672, 0.0554], ["Si", 0.3343, 0.5008, 0.0558], ["Si", 0.5005, 0.8338, 0.056], ["Si", 0.5005, 0.3339, 0.0564], ["Si", 0.667, 0.6671, 0.0559], ["Si", 0.8341, 0.0017, 0.0554], ["Si", 0.6668, 0.1668, 0.0555], ["Si", 0.8339, 0.5004, 0.0558], ["Si", 0.0008, 0.8345, 0.0558], ["Si", 0.0004, 0.3342, 0.0553], ["C", 0.1667, 0.5, 0.0699], ["C", 0.3333, 0.8333, 0.0699], ["C", 0.1667, 1.0, 0.0699], ["C", 0.3333, 0.3333, 0.0699], ["C", 0.5, 0.6667, 0.0699], ["C", 0.5, 0.1667, 0.0699], ["C", 0.6667, 0.5, 0.0699], ["C", 0.8333, 0.8333, 0.0699], ["C", 0.6667, 1.0, 0.0699], ["C", 0.8333, 0.3333, 0.0699], ["C", 0.0, 0.6667, 0.0699], ["C", 0.0, 0.1667, 0.0699], ["Si", 0.1667, 0.5, 0.112], ["Si", 0.3333, 0.8333, 0.112], ["Si", 0.1667, 1.0, 0.112], ["Si", 0.3333, 0.3333, 0.112], ["Si", 0.5, 0.6667, 0.112], ["Si", 0.5, 0.1667, 0.112], ["Si", 0.6667, 0.5, 0.112], ["Si", 0.8333, 0.8333, 0.112], ["Si", 0.6667, 1.0, 0.112], ["Si", 0.8333, 0.3333, 0.112], ["Si", 0.0, 0.6667, 0.112], ["Si", 0.0, 0.1667, 0.112], ["C", 0.1667, 0.6667, 0.126], ["C", 0.3333, 0.0, 0.126], ["C", 0.1667, 0.1667, 0.126], ["C", 0.3333, 0.5, 0.126], ["C", 0.5, 0.8333, 0.126], ["C", 0.5, 0.3333, 0.126], ["C", 0.6667, 0.6667, 0.126], ["C", 0.8333, 0.0, 0.126], ["C", 0.6667, 0.1667, 0.126], ["C", 0.8333, 0.5, 0.126], ["C", 0.0, 0.8333, 0.126], ["C", 0.0, 0.3333, 0.126], ["Si", 0.1667, 0.6667, 0.168], ["Si", 0.3333, 0.0, 0.168], ["Si", 0.1667, 0.1667, 0.168], ["Si", 0.3333, 0.5, 0.168], ["Si", 0.5, 0.8333, 0.168], ["Si", 0.5, 0.3333, 0.168], ["Si", 0.6667, 0.6667, 0.168], ["Si", 0.8333, 0.0, 0.168], ["Si", 0.6667, 0.1667, 0.168], ["Si", 0.8333, 0.5, 0.168], ["Si", 0.0, 0.8333, 0.168], ["Si", 0.0, 0.3333, 0.168], ["C", 1.0, 0.5, 0.1819], ["C", 0.1667, 0.8333, 0.1819], ["C", 0.0, 0.0, 0.1819], ["C", 0.1667, 0.3333, 0.1819], ["C", 0.3333, 0.6667, 0.1819], ["C", 0.3333, 0.1667, 0.1819], ["C", 0.5, 0.5, 0.1819], ["C", 0.6667, 0.8333, 0.1819], ["C", 0.5, 1.0, 0.1819], ["C", 0.6667, 0.3333, 0.1819], ["C", 0.8333, 0.6667, 0.1819], ["C", 0.8333, 0.1667, 0.1819], ["Si", 1.0, 0.5, 0.224], ["Si", 0.1667, 0.8333, 0.224], ["Si", 0.0, 0.0, 0.224], ["Si", 0.1667, 0.3333, 0.224], ["Si", 0.3333, 0.6667, 0.224], ["Si", 0.3333, 0.1667, 0.224], ["Si", 0.5, 0.5, 0.224], ["Si", 0.6667, 0.8333, 0.224], ["Si", 0.5, 1.0, 0.224], ["Si", 0.6667, 0.3333, 0.224], ["Si", 0.8333, 0.6667, 0.224], ["Si", 0.8333, 0.1667, 0.224], ["C", 0.1667, 0.6667, 0.238], ["C", 0.3333, 0.0, 0.238], ["C", 0.1667, 0.1667, 0.238], ["C", 0.3333, 0.5, 0.238], ["C", 0.5, 0.8333, 0.238], ["C", 0.5, 0.3333, 0.238], ["C", 0.6667, 0.6667, 0.238], ["C", 0.8333, 0.0, 0.238], ["C", 0.6667, 0.1667, 0.238], ["C", 0.8333, 0.5, 0.238], ["C", 0.0, 0.8333, 0.238], ["C", 0.0, 0.3333, 0.238], ["H", 0.1667, 0.6667, 0.2618], ["H", 0.3333, 0.0, 0.2618], ["H", 0.1667, 0.1667, 0.2618], ["H", 0.3333, 0.5, 0.2618], ["H", 0.5, 0.8333, 0.2618], ["H", 0.5, 0.3333, 0.2618], ["H", 0.6667, 0.6667, 0.2618], ["H", 0.8333, 0.0, 0.2618], ["H", 0.6667, 0.1667, 0.2618], ["H", 0.8333, 0.5, 0.2618], ["H", 0.0, 0.8333, 0.2618], ["H", 0.0, 0.3333, 0.2618], ["Al", 0.4555, 0.5389, 0.7795], ["Al", 0.9704, 0.8299, 0.7265], ["Al", 0.58, 0.6946, 0.8379], ["O", 0.774, 0.5326, 0.8073], ["O", 0.6539, 0.2188, 0.6921], ["O", 0.0339, 0.7997, 0.691], ["O", 0.7633, 0.5251, 0.6937], ["O", 0.2074, 0.7267, 0.861], ["O", 0.3368, 0.2425, 0.7459], ["O", 0.5108, 0.1992, 0.9173], ["O", 0.8289, 0.1907, 0.9619], ["O", 0.4961, 0.5138, 0.6464], ["O", 0.2606, 0.2318, 0.8577], ["Al", 0.3777, 0.0366, 0.94], ["Al", 0.9399, 0.215, 0.777], ["Al", 0.3099, 0.3903, 0.8369], ["Al", 0.8781, 0.0404, 0.8388], ["O", 0.5876, 0.0598, 0.866], ["O", 0.9622, 0.4737, 0.7031], ["O", 0.1897, 0.1196, 0.8013], ["Al", 0.6313, 0.2062, 0.8903], ["O", 0.8029, 0.6395, 0.6464], ["Al", 0.9317, 0.6408, 0.8287], ["Mg", 0.2056, 0.8816, 0.886], ["Al", 0.7259, 0.8739, 0.9289], ["O", 0.8532, 0.6872, 0.9644], ["O", 0.8013, 0.4936, 0.9141], ["O", 0.7973, 0.1455, 0.7486], ["Al", 0.5122, 0.2657, 0.7626], ["O", 0.7214, 0.8691, 0.854], ["O", 0.1681, 0.3333, 0.6453], ["O", 0.026, 0.1343, 0.7543], ["O", 0.3833, 0.3719, 0.9165], ["O", 0.6298, 0.3337, 0.6448], ["Al", 0.8918, 0.0768, 0.7256], ["Al", 0.8343, 0.6601, 0.9277], ["Al", 0.3759, 0.5499, 0.6707], ["O", 0.1362, 0.9477, 0.7445], ["O", 0.9959, 0.8102, 0.9091], ["O", 0.3009, 0.6032, 0.9111], ["O", 0.2956, 0.4245, 0.7993], ["Al", 0.0721, 0.3974, 0.7126], ["O", 0.201, 0.4585, 0.8532], ["O", 0.6724, 0.8401, 0.9645], ["O", 0.3071, 0.7685, 0.711], ["O", 0.5205, 0.0208, 0.6477], ["Al", 0.2444, 0.8076, 0.8244], ["O", 0.4885, 0.0961, 0.7478], ["O", 0.5044, 0.6687, 0.6976], ["O", 0.118, 0.2878, 0.9071], ["O", 0.02, 0.3684, 0.8036], ["Al", 0.9421, 0.6152, 0.6758], ["Al", 0.0589, 0.1791, 0.6677], ["O", 0.185, 0.8534, 0.6448], ["O", 0.0701, 0.3946, 0.7513], ["O", 0.8537, 0.0773, 0.8039], ["O", 0.866, 0.9091, 0.7139], ["O", 0.5161, 0.4887, 0.9637], ["O", 0.0759, 0.7829, 0.8134], ["O", 0.8659, 0.0023, 0.9046], ["O", 0.5228, 0.8633, 0.7526], ["O", 0.4775, 0.3423, 0.6895], ["Al", 0.6885, 0.0967, 0.6707], ["O", 0.9956, 0.9754, 0.8531], ["O", 0.4805, 0.9802, 0.9628], ["O", 0.7073, 0.3704, 0.749], ["O", 0.734, 0.7301, 0.9095], ["O", 0.1692, 0.1362, 0.6911], ["Mg", 0.4872, 0.0896, 0.8306], ["Al", 0.4976, 0.3366, 0.9433], ["Al", 0.5798, 0.8962, 0.8743], ["Mg", 0.3033, 0.9411, 0.7291], ["O", 0.5724, 0.8684, 0.9125], ["O", 0.9967, 0.5397, 0.6464], ["Al", 0.1685, 0.9828, 0.6705], ["O", 0.253, 0.4253, 0.6995], ["Al", 0.822, 0.3416, 0.9451], ["O", 0.6764, 0.851, 0.6467], ["O", 0.5137, 0.4997, 0.8385], ["O", 0.1842, 0.8872, 0.9622], ["O", 0.4574, 0.7218, 0.8591], ["O", 0.9767, 0.4876, 0.9615], ["O", 0.3403, 0.0218, 0.6889], ["O", 0.4329, 0.9135, 0.8113], ["O", 0.3588, 0.5887, 0.7554], ["O", 0.3343, 0.6632, 0.6475], ["O", 0.3505, 0.6702, 0.9636], ["Al", 0.2422, 0.2246, 0.8978], ["O", 0.8056, 0.257, 0.9075], ["Al", 0.6325, 0.4821, 0.6658], ["Al", 0.3133, 0.2896, 0.7088], ["O", 0.668, 0.9894, 0.7023], ["Al", 0.4028, 0.7872, 0.9335], ["Al", 0.4414, 0.7895, 0.7877], ["O", 0.547, 0.7077, 0.8002], ["Al", 0.8748, 0.8422, 0.8816], ["O", 0.6531, 0.3456, 0.8619], ["Al", 0.4228, 0.7175, 0.7263], ["Al", 0.1735, 0.058, 0.8364], ["Al", 0.6155, 0.0437, 0.7376], ["Al", 0.0124, 0.3783, 0.8418], ["O", 0.2507, 0.6693, 0.7974], ["O", 0.8415, 0.6675, 0.8605], ["O", 0.2139, 0.0593, 0.9126], ["O", 0.5627, 0.4711, 0.7693], ["Al", 0.4786, 0.1861, 0.6715], ["O", 0.6655, 0.3405, 0.963], ["O", 0.9257, 0.2043, 0.8596], ["Al", 0.0833, 0.9403, 0.9393], ["O", 0.8372, 0.1654, 0.6462], ["Mg", 0.335, 0.8395, 0.6702], ["Mg", 0.6976, 0.8262, 0.6877], ["Al", 0.611, 0.4063, 0.827], ["Al", 0.1681, 0.1039, 0.7637], ["Al", 0.7517, 0.5374, 0.7671], ["O", 0.9953, 0.0004, 0.9621], ["O", 0.3361, 0.888, 0.9153], ["Al", 0.9304, 0.1901, 0.9002], ["O", 0.0217, 0.0162, 0.6466], ["O", 0.2843, 0.9889, 0.847], ["Al", 0.1825, 0.494, 0.7814], ["O", 0.3649, 0.1749, 0.9637], ["O", 0.5242, 0.2534, 0.8042], ["O", 0.3326, 0.1529, 0.6443], ["O", 0.9699, 0.2145, 0.6976], ["O", 0.1859, 0.3569, 0.9636], ["Al", 0.7723, 0.3837, 0.7123], ["Al", 0.8159, 0.4991, 0.8761], ["Al", 0.2662, 0.4423, 0.9311], ["O", 0.8683, 0.6871, 0.7493], ["O", 0.942, 0.4952, 0.8505], ["Al", 0.2789, 0.6233, 0.8735]]}, "structure_after_r2scan": {"lattice_angstrom": [[9.228, 5.328, 0.0], [-9.228, 5.328, 0.0], [0.0, 0.0, 44.967]], "sites_fractional": [["Si", 0.9962, 0.5045, 0.6111], ["Si", 0.1669, 0.8327, 0.6085], ["Si", 0.9991, 0.9981, 0.6094], ["Si", 0.1647, 0.3314, 0.6092], ["Si", 0.3298, 0.6627, 0.61], ["Si", 0.3304, 0.1621, 0.6086], ["Si", 0.4958, 0.4995, 0.6085], ["Si", 0.6666, 0.8377, 0.6116], ["Si", 0.4998, 0.0003, 0.6092], ["Si", 0.659, 0.3304, 0.6085], ["Si", 0.8243, 0.6594, 0.6107], ["Si", 0.8335, 0.1669, 0.6098], ["C", 0.1658, 0.6656, 0.5958], ["C", 0.3338, 0.9987, 0.5945], ["C", 0.1646, 0.1648, 0.5953], ["C", 0.3302, 0.4983, 0.5956], ["C", 0.4974, 0.8318, 0.5967], ["C", 0.4947, 0.3327, 0.5948], ["C", 0.6633, 0.668, 0.5966], ["C", 0.8336, 0.0002, 0.5958], ["C", 0.6658, 0.1664, 0.5958], ["C", 0.8278, 0.4968, 0.5956], ["C", 0.9954, 0.8287, 0.5968], ["C", 0.999, 0.336, 0.5969], ["Si", 0.1667, 0.6663, 0.5537], ["Si", 0.3338, 0.9996, 0.5531], ["Si", 0.1663, 0.1663, 0.5534], ["Si", 0.3327, 0.4997, 0.5533], ["Si", 0.4993, 0.833, 0.554], ["Si", 0.4989, 0.3333, 0.5531], ["Si", 0.6664, 0.6673, 0.554], ["Si", 0.8334, 0.9998, 0.5538], ["Si", 0.6667, 0.1667, 0.5535], ["Si", 0.8324, 0.4993, 0.5537], ["Si", 0.9985, 0.832, 0.5539], ["Si", 0.9996, 0.334, 0.5541], ["C", 0.1667, 0.5, 0.5396], ["C", 0.3333, 0.8333, 0.5396], ["C", 0.1667, 1.0, 0.5396], ["C", 0.3333, 0.3333, 0.5396], ["C", 0.5, 0.6667, 0.5396], ["C", 0.5, 0.1667, 0.5396], ["C", 0.6667, 0.5, 0.5396], ["C", 0.8333, 0.8333, 0.5396], ["C", 0.6667, 1.0, 0.5396], ["C", 0.8333, 0.3333, 0.5396], ["C", 0.0, 0.6667, 0.5396], ["C", 0.0, 0.1667, 0.5396], ["Si", 0.1667, 0.5, 0.4974], ["Si", 0.3333, 0.8333, 0.4974], ["Si", 0.1667, 1.0, 0.4974], ["Si", 0.3333, 0.3333, 0.4974], ["Si", 0.5, 0.6667, 0.4974], ["Si", 0.5, 0.1667, 0.4974], ["Si", 0.6667, 0.5, 0.4974], ["Si", 0.8333, 0.8333, 0.4974], ["Si", 0.6667, 1.0, 0.4974], ["Si", 0.8333, 0.3333, 0.4974], ["Si", 0.0, 0.6667, 0.4974], ["Si", 0.0, 0.1667, 0.4974], ["C", 0.1667, 0.6667, 0.4834], ["C", 0.3333, 0.0, 0.4834], ["C", 0.1667, 0.1667, 0.4834], ["C", 0.3333, 0.5, 0.4834], ["C", 0.5, 0.8333, 0.4834], ["C", 0.5, 0.3333, 0.4834], ["C", 0.6667, 0.6667, 0.4834], ["C", 0.8333, 0.0, 0.4834], ["C", 0.6667, 0.1667, 0.4834], ["C", 0.8333, 0.5, 0.4834], ["C", 0.0, 0.8333, 0.4834], ["C", 0.0, 0.3333, 0.4834], ["Si", 0.1667, 0.6667, 0.4414], ["Si", 0.3333, 0.0, 0.4414], ["Si", 0.1667, 0.1667, 0.4414], ["Si", 0.3333, 0.5, 0.4414], ["Si", 0.5, 0.8333, 0.4414], ["Si", 0.5, 0.3333, 0.4414], ["Si", 0.6667, 0.6667, 0.4414], ["Si", 0.8333, 0.0, 0.4414], ["Si", 0.6667, 0.1667, 0.4414], ["Si", 0.8333, 0.5, 0.4414], ["Si", 0.0, 0.8333, 0.4414], ["Si", 0.0, 0.3333, 0.4414], ["C", 1.0, 0.5, 0.4276], ["C", 0.1667, 0.8333, 0.4276], ["C", 0.0, 0.0, 0.4276], ["C", 0.1667, 0.3333, 0.4276], ["C", 0.3333, 0.6667, 0.4276], ["C", 0.3333, 0.1667, 0.4276], ["C", 0.5, 0.5, 0.4276], ["C", 0.6667, 0.8333, 0.4276], ["C", 0.5, 1.0, 0.4276], ["C", 0.6667, 0.3333, 0.4276], ["C", 0.8333, 0.6667, 0.4276], ["C", 0.8333, 0.1667, 0.4276], ["Si", 1.0, 0.5, 0.3855], ["Si", 0.1667, 0.8333, 0.3855], ["Si", 0.0, 0.0, 0.3855], ["Si", 0.1667, 0.3333, 0.3855], ["Si", 0.3333, 0.6667, 0.3855], ["Si", 0.3333, 0.1667, 0.3855], ["Si", 0.5, 0.5, 0.3855], ["Si", 0.6667, 0.8333, 0.3855], ["Si", 0.5, 1.0, 0.3855], ["Si", 0.6667, 0.3333, 0.3855], ["Si", 0.8333, 0.6667, 0.3855], ["Si", 0.8333, 0.1667, 0.3855], ["C", 0.1667, 0.6667, 0.3714], ["C", 0.3333, 0.0, 0.3714], ["C", 0.1667, 0.1667, 0.3714], ["C", 0.3333, 0.5, 0.3714], ["C", 0.5, 0.8333, 0.3714], ["C", 0.5, 0.3333, 0.3714], ["C", 0.6667, 0.6667, 0.3714], ["C", 0.8333, 0.0, 0.3714], ["C", 0.6667, 0.1667, 0.3714], ["C", 0.8333, 0.5, 0.3714], ["C", 0.0, 0.8333, 0.3714], ["C", 0.0, 0.3333, 0.3714], ["H", 0.1667, 0.6667, 0.3476], ["H", 0.3333, 0.0, 0.3476], ["H", 0.1667, 0.1667, 0.3476], ["H", 0.3333, 0.5, 0.3476], ["H", 0.5, 0.8333, 0.3476], ["H", 0.5, 0.3333, 0.3476], ["H", 0.6667, 0.6667, 0.3476], ["H", 0.8333, 0.0, 0.3476], ["H", 0.6667, 0.1667, 0.3476], ["H", 0.8333, 0.5, 0.3476], ["H", 0.0, 0.8333, 0.3476], ["H", 0.0, 0.3333, 0.3476], ["Si", 0.9977, 0.4969, 0.9979], ["Si", 0.17, 0.8386, 0.0], ["Si", 0.0006, 0.0012, 0.999], ["Si", 0.1701, 0.3367, 0.9998], ["Si", 0.3377, 0.667, 0.9999], ["Si", 0.3364, 0.1649, 0.0012], ["Si", 0.5035, 0.4974, 0.999], ["Si", 0.6691, 0.8334, 0.0001], ["Si", 0.5006, 0.9978, 0.9999], ["Si", 0.666, 0.3327, 0.0007], ["Si", 0.8381, 0.6697, 0.0005], ["Si", 0.8346, 0.1693, 0.9986], ["C", 0.1667, 0.667, 0.0117], ["C", 0.3354, 0.9996, 0.0149], ["C", 0.1687, 0.1673, 0.013], ["C", 0.3379, 0.501, 0.0137], ["C", 0.5027, 0.8335, 0.0141], ["C", 0.5009, 0.3322, 0.0146], ["C", 0.6688, 0.666, 0.0134], ["C", 0.8353, 0.0025, 0.013], ["C", 0.6673, 0.1665, 0.0136], ["C", 0.8339, 0.5002, 0.0135], ["C", 0.0029, 0.836, 0.0141], ["C", 0.002, 0.3343, 0.0135], ["Si", 0.1661, 0.6663, 0.055], ["Si", 0.3336, 0.9997, 0.0563], ["Si", 0.1667, 0.1665, 0.0555], ["Si", 0.3345, 0.5002, 0.0556], ["Si", 0.5006, 0.8334, 0.0558], ["Si", 0.5001, 0.3331, 0.0562], ["Si", 0.6666, 0.6661, 0.0556], ["Si", 0.8339, 0.0009, 0.0554], ["Si", 0.6667, 0.1664, 0.0557], ["Si", 0.8334, 0.4998, 0.0557], ["Si", 0.0006, 0.834, 0.0559], ["Si", 0.0002, 0.3335, 0.0554], ["C", 0.1667, 0.5, 0.0699], ["C", 0.3333, 0.8333, 0.0699], ["C", 0.1667, 1.0, 0.0699], ["C", 0.3333, 0.3333, 0.0699], ["C", 0.5, 0.6667, 0.0699], ["C", 0.5, 0.1667, 0.0699], ["C", 0.6667, 0.5, 0.0699], ["C", 0.8333, 0.8333, 0.0699], ["C", 0.6667, 1.0, 0.0699], ["C", 0.8333, 0.3333, 0.0699], ["C", 0.0, 0.6667, 0.0699], ["C", 0.0, 0.1667, 0.0699], ["Si", 0.1667, 0.5, 0.112], ["Si", 0.3333, 0.8333, 0.112], ["Si", 0.1667, 1.0, 0.112], ["Si", 0.3333, 0.3333, 0.112], ["Si", 0.5, 0.6667, 0.112], ["Si", 0.5, 0.1667, 0.112], ["Si", 0.6667, 0.5, 0.112], ["Si", 0.8333, 0.8333, 0.112], ["Si", 0.6667, 1.0, 0.112], ["Si", 0.8333, 0.3333, 0.112], ["Si", 0.0, 0.6667, 0.112], ["Si", 0.0, 0.1667, 0.112], ["C", 0.1667, 0.6667, 0.126], ["C", 0.3333, 0.0, 0.126], ["C", 0.1667, 0.1667, 0.126], ["C", 0.3333, 0.5, 0.126], ["C", 0.5, 0.8333, 0.126], ["C", 0.5, 0.3333, 0.126], ["C", 0.6667, 0.6667, 0.126], ["C", 0.8333, 0.0, 0.126], ["C", 0.6667, 0.1667, 0.126], ["C", 0.8333, 0.5, 0.126], ["C", 0.0, 0.8333, 0.126], ["C", 0.0, 0.3333, 0.126], ["Si", 0.1667, 0.6667, 0.168], ["Si", 0.3333, 0.0, 0.168], ["Si", 0.1667, 0.1667, 0.168], ["Si", 0.3333, 0.5, 0.168], ["Si", 0.5, 0.8333, 0.168], ["Si", 0.5, 0.3333, 0.168], ["Si", 0.6667, 0.6667, 0.168], ["Si", 0.8333, 0.0, 0.168], ["Si", 0.6667, 0.1667, 0.168], ["Si", 0.8333, 0.5, 0.168], ["Si", 0.0, 0.8333, 0.168], ["Si", 0.0, 0.3333, 0.168], ["C", 1.0, 0.5, 0.1819], ["C", 0.1667, 0.8333, 0.1819], ["C", 0.0, 0.0, 0.1819], ["C", 0.1667, 0.3333, 0.1819], ["C", 0.3333, 0.6667, 0.1819], ["C", 0.3333, 0.1667, 0.1819], ["C", 0.5, 0.5, 0.1819], ["C", 0.6667, 0.8333, 0.1819], ["C", 0.5, 1.0, 0.1819], ["C", 0.6667, 0.3333, 0.1819], ["C", 0.8333, 0.6667, 0.1819], ["C", 0.8333, 0.1667, 0.1819], ["Si", 1.0, 0.5, 0.224], ["Si", 0.1667, 0.8333, 0.224], ["Si", 0.0, 0.0, 0.224], ["Si", 0.1667, 0.3333, 0.224], ["Si", 0.3333, 0.6667, 0.224], ["Si", 0.3333, 0.1667, 0.224], ["Si", 0.5, 0.5, 0.224], ["Si", 0.6667, 0.8333, 0.224], ["Si", 0.5, 1.0, 0.224], ["Si", 0.6667, 0.3333, 0.224], ["Si", 0.8333, 0.6667, 0.224], ["Si", 0.8333, 0.1667, 0.224], ["C", 0.1667, 0.6667, 0.238], ["C", 0.3333, 0.0, 0.238], ["C", 0.1667, 0.1667, 0.238], ["C", 0.3333, 0.5, 0.238], ["C", 0.5, 0.8333, 0.238], ["C", 0.5, 0.3333, 0.238], ["C", 0.6667, 0.6667, 0.238], ["C", 0.8333, 0.0, 0.238], ["C", 0.6667, 0.1667, 0.238], ["C", 0.8333, 0.5, 0.238], ["C", 0.0, 0.8333, 0.238], ["C", 0.0, 0.3333, 0.238], ["H", 0.1667, 0.6667, 0.2618], ["H", 0.3333, 0.0, 0.2618], ["H", 0.1667, 0.1667, 0.2618], ["H", 0.3333, 0.5, 0.2618], ["H", 0.5, 0.8333, 0.2618], ["H", 0.5, 0.3333, 0.2618], ["H", 0.6667, 0.6667, 0.2618], ["H", 0.8333, 0.0, 0.2618], ["H", 0.6667, 0.1667, 0.2618], ["H", 0.8333, 0.5, 0.2618], ["H", 0.0, 0.8333, 0.2618], ["H", 0.0, 0.3333, 0.2618], ["Al", 0.4399, 0.5008, 0.7787], ["Al", 0.9591, 0.8012, 0.7269], ["Al", 0.5611, 0.6504, 0.8373], ["O", 0.7631, 0.4946, 0.8073], ["O", 0.6467, 0.1932, 0.6909], ["O", 0.0268, 0.7792, 0.6912], ["O", 0.7546, 0.5024, 0.6935], ["O", 0.1934, 0.6893, 0.8618], ["O", 0.3277, 0.2133, 0.7463], ["O", 0.4991, 0.1751, 0.9174], ["O", 0.8281, 0.1846, 0.9625], ["O", 0.4898, 0.4991, 0.6464], ["O", 0.2432, 0.1889, 0.8579], ["Al", 0.3647, 0.0129, 0.9411], ["Al", 0.9236, 0.1719, 0.7779], ["Al", 0.2921, 0.3432, 0.8357], ["Al", 0.861, 0.995, 0.8393], ["O", 0.5712, 0.0189, 0.8669], ["O", 0.9522, 0.4476, 0.7031], ["O", 0.177, 0.0853, 0.802], ["Al", 0.6143, 0.1665, 0.8911], ["O", 0.7968, 0.6296, 0.6471], ["Al", 0.92, 0.6011, 0.8292], ["Mg", 0.1928, 0.8471, 0.8869], ["Al", 0.7005, 0.8248, 0.9282], ["O", 0.8613, 0.6881, 0.9642], ["O", 0.8053, 0.4652, 0.9149], ["O", 0.7832, 0.1063, 0.7495], ["Al", 0.5042, 0.2335, 0.7625], ["O", 0.7028, 0.8237, 0.8536], ["O", 0.1729, 0.3301, 0.6463], ["O", 0.0149, 0.1011, 0.7546], ["O", 0.366, 0.3391, 0.9163], ["O", 0.6252, 0.3216, 0.6447], ["Al", 0.8818, 0.0468, 0.7256], ["Al", 0.8296, 0.628, 0.9289], ["Al", 0.3541, 0.5191, 0.6693], ["O", 0.1255, 0.9177, 0.7449], ["O", 0.9849, 0.779, 0.9097], ["O", 0.2724, 0.5599, 0.9105], ["O", 0.2805, 0.3862, 0.7986], ["Al", 0.0585, 0.37, 0.7133], ["O", 0.1843, 0.413, 0.8528], ["O", 0.6721, 0.8304, 0.9644], ["O", 0.296, 0.7416, 0.7106], ["O", 0.5115, 0.0113, 0.6472], ["Al", 0.2305, 0.7693, 0.825], ["O", 0.478, 0.0639, 0.7478], ["O", 0.4891, 0.6383, 0.6965], ["O", 0.098, 0.2429, 0.9075], ["O", 0.0037, 0.3239, 0.8039], ["Al", 0.9309, 0.5978, 0.6752], ["Al", 0.0595, 0.169, 0.6682], ["O", 0.1794, 0.8426, 0.6446], ["O", 0.0544, 0.3615, 0.7516], ["O", 0.8392, 0.033, 0.8043], ["O", 0.8511, 0.8771, 0.7143], ["O", 0.5099, 0.4745, 0.9629], ["O", 0.0627, 0.7477, 0.8146], ["O", 0.841, 0.9573, 0.9044], ["O", 0.5076, 0.8276, 0.7525], ["O", 0.4708, 0.3199, 0.6899], ["Al", 0.6799, 0.0653, 0.6694], ["O", 0.979, 0.9317, 0.8536], ["O", 0.4844, 0.987, 0.964], ["O", 0.6972, 0.3403, 0.748], ["O", 0.7193, 0.6851, 0.9101], ["O", 0.1625, 0.1168, 0.6916], ["Mg", 0.4729, 0.05, 0.8306], ["Al", 0.4884, 0.3167, 0.9436], ["Al", 0.5623, 0.8532, 0.8735], ["Mg", 0.2916, 0.9127, 0.7286], ["O", 0.546, 0.8125, 0.9112], ["O", 0.9937, 0.5304, 0.6464], ["Al", 0.1635, 0.9679, 0.6705], ["O", 0.2402, 0.3985, 0.7003], ["Al", 0.8174, 0.3291, 0.9447], ["O", 0.6708, 0.86, 0.6474], ["O", 0.497, 0.4565, 0.8379], ["O", 0.1817, 0.872, 0.963], ["O", 0.439, 0.6777, 0.8585], ["O", 0.9703, 0.4787, 0.9617], ["O", 0.3324, 0.0014, 0.689], ["O", 0.4176, 0.8727, 0.8115], ["O", 0.3454, 0.5569, 0.7554], ["O", 0.3278, 0.6489, 0.6473], ["O", 0.3447, 0.6637, 0.9641], ["Al", 0.2285, 0.1861, 0.8978], ["O", 0.792, 0.2239, 0.9071], ["Al", 0.6208, 0.4621, 0.6663], ["Al", 0.3079, 0.2668, 0.7095], ["O", 0.6539, 0.9609, 0.7022], ["Al", 0.3746, 0.7401, 0.9303], ["Al", 0.4225, 0.7477, 0.7872], ["O", 0.5292, 0.6673, 0.7999], ["Al", 0.8598, 0.7984, 0.8821], ["O", 0.6406, 0.3081, 0.8623], ["Al", 0.4073, 0.6841, 0.7256], ["Al", 0.1562, 0.0138, 0.8363], ["Al", 0.6025, 0.008, 0.7379], ["Al", 0.9946, 0.3316, 0.8422], ["O", 0.2329, 0.6284, 0.7982], ["O", 0.8309, 0.6265, 0.8612], ["O", 0.2023, 0.025, 0.9136], ["O", 0.5526, 0.4375, 0.7697], ["Al", 0.4754, 0.1635, 0.6707], ["O", 0.6614, 0.3322, 0.9628], ["O", 0.9084, 0.1589, 0.86], ["Al", 0.067, 0.9093, 0.9408], ["O", 0.8338, 0.1599, 0.6463], ["Mg", 0.3223, 0.8172, 0.67], ["Mg", 0.6837, 0.7989, 0.687], ["Al", 0.5999, 0.368, 0.8269], ["Al", 0.1585, 0.0738, 0.7641], ["Al", 0.7423, 0.5056, 0.7671], ["O", 0.0006, 0.995, 0.9625], ["O", 0.3263, 0.8614, 0.9163], ["Al", 0.9091, 0.1467, 0.9009], ["O", 0.018, 0.0086, 0.6465], ["O", 0.2713, 0.9507, 0.8474], ["Al", 0.1648, 0.4543, 0.7819], ["O", 0.3568, 0.1614, 0.9642], ["O", 0.5142, 0.2157, 0.804], ["O", 0.3282, 0.1411, 0.6446], ["O", 0.9595, 0.1871, 0.6981], ["O", 0.1762, 0.3449, 0.9641], ["Al", 0.7623, 0.3568, 0.711], ["Al", 0.8052, 0.4576, 0.8767], ["Al", 0.2416, 0.398, 0.9296], ["O", 0.8596, 0.6575, 0.7498], ["O", 0.9285, 0.4519, 0.8506], ["Al", 0.26, 0.5791, 0.8722]]}, "definitions": "The barrier for holes is the channel's valence edge less the insulator's, and that for electrons is the insulator's conduction edge less the channel's. By our own rule, the glass's valence edge passes over one filled level for every 20 anions, which in oxides usually puts it 0.2 to 0.7 eV under the highest, and with nitrogen can put it further. Its conduction edge passes over up to as many empty levels that are spread over fewer than ten atoms.", "run_times": ["r²SCAN and HSE06 on the channel's crystal (8 atoms): 8 s on 16 vCPUs (Intel Xeon).", "melt, quench and vibrations of the glass with PET-MAD, 6 runs (125 atoms): 3,907 to 4,171 s each on 4 vCPUs (AMD EPYC).", "r²SCAN relaxation of the glass in the DFT code, 6 runs (125 atoms): 93 to 195 s each on 16 vCPUs (AMD EPYC).", "levels of the glass in the DFT code, once with HSE06 and twice with dielectric-dependent PBE0, 6 runs (125 atoms): 194 to 330 s each on 16 vCPUs (AMD EPYC).", "melt and quench of the insulator on the channel with PET-MAD, 10 runs (300 atoms): 1,338 to 4,413 s each on 16 vCPUs (AMD EPYC).", "r²SCAN relaxation of the stack in the DFT code, 10 runs (396 atoms): 213 to 450 s each on 16 vCPUs (Intel Xeon)."]}